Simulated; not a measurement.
{"formula": "CsK2GaBi2", "space_group": "Ibam", "property": "Bader charges", "method": {"name": "r²SCAN+rVV10, with Bader's analysis of the density", "program": "our DFT code", "known_error": "In our tests on over 100 crystals, our DFT code's and VASP's mean charges of an element differed by 0.01 e in the median, and by about 0.3 e at most, in perchlorates, where our DFT code's match a calculation with all the electrons."}, "notes": ["A Bader charge is not an oxidation state: in a salt it's usually smaller, and in an alloy it also counts how the atoms share the space.", "Our own script averages the atoms' charges, and gives any maximum of the density on a bond between two like atoms of a non-metal or metalloid to those atoms.", "The values leave out spin–orbit coupling.", "The remaining notes are on the crystal's structure and ground state.", "Without spin–orbit coupling, the gap in r²SCAN+rVV10 of a compound of Pb, Bi or Po can be far wider than the real one, as it is in PbTe and Bi₂Te₃.", "With spin–orbit coupling a gap in r²SCAN+rVV10 is usually too narrow, so it needn't be nearer the real one than the gap without."], "values": {"mean_charges_e": {"Cs": 0.66, "K": 0.75, "Ga": 0.14, "Bi": -1.14}, "mean_basin_volumes_Å3": {"Cs": 46.3, "K": 26.5, "Ga": 22.3, "Bi": 64.0}}, "structure": {"cell": {"a": 9.667, "b": 13.9, "c": 7.503}, "sites": [["Cs", "4a", 0, 0, 0.25], ["K", "8j", 0.1685, 0.3255, 0], ["Ga", "4b", 0.5, 0, 0.25], ["Bi", "8j", 0.1716, 0.5961, 0]], "relaxed_in": "r²SCAN+rVV10", "starting_structure": "a calculated one from the Alexandria database"}, "ground_state": {"method": "r²SCAN+rVV10", "program": "our DFT code", "energy_above_hull_meV_per_atom": 44, "magnetic_order": "none"}, "run_times": {"this_property": ["Our DFT code, r²SCAN+rVV10 single point with Bader charges (12 atoms, 75 k-points): 41 s on 4 vCPUs (Intel Xeon)."]}}